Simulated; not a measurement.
{"title": "Selective deposition: binding and first reactions of Mo(NMe₂)₄ [tetrakis(dimethylamido)molybdenum] on bare Mo(110)", "notation": "A star marks what is bound to the surface. NMe₂ is dimethylamido.", "series": [{"series": "Selective deposition: Mo(NMe₂)₄ [tetrakis(dimethylamido)molybdenum] on each surface", "what_changes": "the surface"}, {"series": "Selective deposition: each precursor on bare Mo(110)", "what_changes": "the precursor"}], "method": {"slab": "The slab was cut from the bulk crystal, with 4 atomic layers. The lowest 2 are held at the bulk's places. For this record DFT relaxed all but the 32 held atoms of the slab's 64 (Mo₆₄), in a periodic cell of 10.89 by 10.89 Å at 109° (1.12 nm²) that is 27.5 Å high.", "dft": "Plane-wave PAW DFT, with a cutoff of 510 eV (around which the plane waves fade out), a 3×3 mesh of k-points centred on Γ, Gaussian smearing of 0.2 eV and a dipole correction. Each gas is one molecule in a box, at the same cutoff. Structures were converged on r²SCAN+rVV10's own forces, to 0.03 eV/Å unless a doubt says otherwise, by our optimiser, in which a learned potential only chooses the next point. Each energy is then a single point with a search for lower electronic states, magnetic ones included. The values in optB88-vdW, rev-vdW-DF2 and RPBE are such single points on r²SCAN+rVV10's structures, and not those methods' own minima or saddles. RPBE has no dispersion term, so can put a state that dispersion binds, as it does a large adsorbed molecule, far too high.", "search_for_poses": "Poses of the whole molecule were proposed by the learned potential PET-MAD-S 1.6.0 and another learned potential, from 240 starts and by brief heating. DFT relaxed 6 of the lowest. The bound state is the lowest that stayed whole, of those and of the reactions' own starts, and a lower one may exist.", "search_for_reactions": "The sorts of reaction were chosen by rule, from the molecule's groups and the face's sites. Each was searched with the potential PET-MAD (PET-MAD-S 1.6, learned from r²SCAN without spin), with D3(BJ) added, from many docked starts at a few sites of each kind and from the lowest poses, by climbing from half-made bonds and by driving them. DFT followed the likeliest paths of the likeliest sorts, going by their tops and by how firmly their products are held. A product is its own path's, and a lower one may lie at another site. A saddle has a negative curvature in DFT, and was followed down on both sides. No barrier was searched for between the gas, the bound state and a path's own start. A lower path, or another reaction altogether, may exist.", "warnings": "The optimiser's points go through the program's interface for dynamics, which can warn of a trajectory's energy whenever the search jumps to an unrelated structure. A real change of electronic state at a given structure shows against its single point, and is then listed as a doubt.", "states": "All of these are r²SCAN+rVV10's, unless a key names another method. An atom's number is its place in the cell, and a bonded neighbour is any atom within about 1.3 times the sum of the covalent radii, which at a saddle can be a mere contact. Energies count from the surface before the step, with any arriving gas far away. An imaginary wavenumber is from DFT's curvature along a direction that the optimiser's model gave, so its size is a lower limit. Atoms' moments are Hirshfeld's. Where a molecule has no bound empty level, its LUMO is a state of its box. A d band's centre is taken from 10 eV below the Fermi level to 5 eV above. The dipole is the whole cell's, and is positive where its positive end is on top. Positions are those of the molecule and the atoms that hold it, with the vacuum along +z."}, "known_errors": ["This method's transition states missed our check against measurements: r²SCAN+rVV10 put 18 of 19, mostly of small molecules on silicon and metals, lower against the gas than experiments do, and was off by 0.38 eV on average (76% of their mean size, or 3.7 decades in a rate at 250 °C), and rev-vdW-DF2 by 0.30 eV (59%). A second check judged r²SCAN+rVV10's mean errors by pass marks that we fixed beforehand. Its measurements are mostly of small molecules, and its desorptions mostly of weakly bound ones, near 200 K. The 55 free-energy barriers to desorption from metals were 22% off, mostly too high, which passes, but is no better than guessing one value for all (rev-vdW-DF2 was 30% off, mostly too low, and misses). Without Au and Ag r²SCAN+rVV10's error is 32%, which would miss. The 31 on bare oxides and graphite were 18% off, which passes (rev-vdW-DF2 was 29% off, and misses). The 20 prefactors of desorption were 1.5 decades off, mostly too high, which only just passes, but is no better than guessing one value for all. The 16 free-energy barriers to a first reaction on metals were 26% off, mostly too low, which misses (rev-vdW-DF2 was 26% off, mostly too low, and misses). The 14 free-energy barriers to a layer's decomposition on metals were 51% off, mostly too high, which misses, and is no better than guessing one value for all (rev-vdW-DF2 was 50% off, and misses). The worst was four times too high, in a perfect layer that left its fragments no free site, and 3 more layers gave no value. The 10 chances that a precursor reacts at a collision were 4.2 decades off, too high in 8, which misses, and is no better than guessing one value for all (rev-vdW-DF2 was 4.0 decades off, too high in 8, and misses). About half of those references are our estimates from the dose that saturates a face, whereas the calculation is for its best site. The 12 chances that H₂ or CH₄ reacts at a collision with a metal were 1.6 decades off, too high in 12, which passes (rev-vdW-DF2 was 1.0 decades off, too high in 10, and passes). The 43 full layers' densities were 27% off, which misses. On metals the outcome was right for 42 of 43 molecules that react on heating, and 18 of 27 that leave whole, which misses. Another 5 of its slowest cases hadn't ended. No rate was checked for a precursor of Mo, Ru or Hf, on a native oxide, or for any precursor on a layer.", "In r²SCAN+rVV10, 39 bound states moved by 0.02 eV on average (1% of the binding), and by 0.2 eV at most. The tops of 34 fastest reactions moved by 0.11 eV (11% of the barrier): four were lower by 0.1 to 0.5 eV, and three were higher, the worst by 0.8 and 1.2 eV. Once a slower reaction's top fell by 0.5 eV, which made it the fastest. Both searches share their potentials and their rules for sites, so they can miss the same path.", "Outside the rates, energies are electronic ones, extrapolated to no smearing, with no zero-point, thermal or entropy terms and no spin–orbit coupling. They hold for this slab and coverage, and the slab's size wasn't varied for this case.", "The face is one ideal slab, without steps, defects or impurities other than any that its description names, and it carries one such molecule in each cell.", "These are calculated steps on ideal slabs, and no forecast of whether or where a film grows, even where the methods agree. A rule that we built on such steps called 22 of 50 published cases of selective deposition rightly (44%), where always saying “no selectivity” gets 25."], "doubts": ["Some of these results are doubtful; see the notes after them."], "binding": {"value": {"quantity": "adsorption energy, which is negative where it binds. With its sign turned it's the barrier to desorption, if none lies in the way of adsorption", "eV": {"r²SCAN+rVV10": -4.32, "optB88-vdW": -3.87, "rev-vdW-DF2": -3.89, "RPBE": -0.33}, "agreement": "The slab's 3 methods with dispersion agree on the sign, and span 0.45 eV, or 10% of r²SCAN+rVV10's value. RPBE, without dispersion, has the same sign as r²SCAN+rVV10."}, "relaxed_poses_above_the_lowest_in_r²SCAN+rVV10_eV": "0.00, 0.04, 0.08, 0.08, 0.22, 0.61. These are the relaxations' own energies, before any search for a lower magnetic state.", "held_by": "4 bonds between its Mo and the face's Mo and 3 bonds between its N and the face's Mo", "shortest_distances_Å": {"its Mo to the face's Mo": 2.58, "its N to the face's Mo": 2.17}, "its_most_stretched_bond": "Mo–N, by 21%", "states": {"the surface alone": {"bonded_neighbours_Å": {"Mo52": "10 Mo at 2.65 to 3.14", "Mo53": "10 Mo at 2.65 to 3.14"}, "bader_charges_e": {"Mo52": -0.07, "Mo53": -0.07}, "work_function_eV": 4.74, "d_band_centres_from_the_fermi_level_eV": {"Mo52": -0.34, "Mo53": -0.34}, "dipole_e_Å": 0.08}, "the free molecule": {"bonded_neighbours_Å": {"Mo65": "N67 1.94, N94 1.94, N76 1.94, N85 1.94"}, "bader_charges_e": {"Mo65": 1.87}, "homo_lumo_gap_eV": {"r²SCAN+rVV10": 1.8}}, "the bound molecule": {"bonded_neighbours_Å": {"Mo52": "11 Mo at 2.58 to 3.20", "Mo53": "N94 2.18, 11 Mo at 2.71 to 3.20", "Mo65": "N76 1.99, N94 2.19, N67 2.35, N85 2.36, Mo52 2.58, Mo53 2.80, Mo56 2.99, Mo49 2.99, C75 2.63"}, "bader_charges_e": {"Mo52": 0.04, "Mo53": 0.26, "Mo65": 1.13, "sum over the atoms from the gas": -1.09}, "moments_muB": {"cell": 0.31, "Mo52": -0.05, "Mo53": -0.02, "Mo65": 0.3}, "work_function_eV": 2.96, "dipole_e_Å": 1.15}}, "vibrations": {"method": "r²SCAN+rVV10, harmonic, with imaginary wavenumbers written as negative", "moving_atoms": "C8H24MoN4", "zero_point_energy_less_the_reactants_eV": 0.03, "wavenumbers_per_cm": [3119, 3118, 3038, 3008, 3007, 2992, 2989, 2967, 2966, 2964, 2964, 2963, 2954, 2943, 2940, 2938, 2933, 2932, 2916, 2902, 2901, 2868, 2851, 2847, 1541, 1528, 1501, 1489, 1485, 1478, 1470, 1467, 1460, 1458, 1453, 1447, 1444, 1437, 1432, 1431, 1422, 1422, 1414, 1412, 1411, 1385, 1378, 1378, 1253, 1188, 1188, 1178, 1174, 1145, 1138, 1136, 1125, 1120, 1099, 1098, 1089, 1082, 1081, 1068, 1061, 1006, 1003, 1002, 932, 916, 909, 908, 599, 565, 545, 501, 496, 494, 439, 423, 420, 392, 384, 358, 321, 308, 289, 273, 266, 254, 249, 238, 230, 226, 218, 212, 206, 196, 184, 183, 172, 144, 139, 121, 116, 102, 82, 81, 67, 61, 46]}, "positions_Å": "Mo49 3.63 5.08 12.78; Mo52 4.54 2.57 12.63; Mo53 6.39 5.18 12.68; Mo56 7.21 2.55 12.78; Mo65 5.34 3.70 14.81; C66 8.37 2.36 15.75; N67 7.15 2.20 14.92; C68 6.66 0.88 15.32; H69 8.92 1.41 15.77; H70 8.11 2.62 16.79; H71 9.06 3.10 15.36; H72 7.40 0.09 15.08; H73 5.70 0.64 14.85; H74 6.49 0.82 16.41; C75 4.88 3.04 17.31; N76 4.45 2.44 16.06; C77 3.63 1.28 16.27; H78 5.51 3.93 17.13; H79 5.49 2.35 17.92; H80 4.03 3.38 17.92; H81 4.17 0.50 16.83; H82 2.73 1.52 16.85; H83 3.33 0.86 15.31; C84 3.07 6.10 15.76; N85 3.33 4.91 14.92; C86 2.24 4.00 15.32; H87 3.40 5.95 16.79; H88 3.54 7.00 15.36; H89 1.99 6.31 15.77; H90 2.25 3.82 16.41; H91 2.34 3.01 14.84; H92 1.26 4.44 15.08; C93 6.07 6.74 15.35; N94 6.61 5.49 14.82; C95 7.97 5.40 15.35; H96 5.17 7.04 14.80; H97 6.81 7.54 15.27; H98 5.78 6.66 16.41; H99 8.55 4.65 14.80; H100 7.99 5.10 16.41; H101 8.47 6.37 15.27"}, "reactions": [{"sort": "scission of one of its C–H bonds", "equation": "Mo(NMe₂)₄ → C₈H₂₃MoN₄* + H*, by C–H scission", "reacting_bonds": {"where_the_path's_search_began": "at a C bonded to three H and one N, over one Mo atom", "bonds_to_break": ["C95–H101"], "pairs_that_the_search_drew_together": ["H101–Mo49", "C95–Mo49"]}, "outcome": "One saddle was found on the path. The product has a lower form, which a learned potential found and DFT relaxed, and the way to it wasn't calculated. The reaction energy is that form's.", "doubts": ["Some of these results are doubtful; see the notes after them."], "values": [{"quantity": "barrier, from the bound molecule to the highest saddle", "eV": {"r²SCAN+rVV10": 0.38, "optB88-vdW": 0.45, "rev-vdW-DF2": 0.35, "RPBE": 0.41}, "agreement": "The slab's 3 methods with dispersion span 0.10 eV, or 26% of r²SCAN+rVV10's value."}, {"quantity": "energy of the highest saddle, from the reactants apart", "eV": {"r²SCAN+rVV10": -3.94, "optB88-vdW": -3.42, "rev-vdW-DF2": -3.54, "RPBE": 0.09}, "agreement": "The slab's 3 methods with dispersion agree on the sign, and span 0.52 eV, or 13% of r²SCAN+rVV10's value. RPBE, without dispersion, has the opposite sign to r²SCAN+rVV10."}, {"quantity": "reaction energy with all the products on the surface, from the reactants apart", "eV": {"r²SCAN+rVV10": -5.67, "optB88-vdW": -4.99, "rev-vdW-DF2": -5.12, "RPBE": -1.47}, "agreement": "The slab's 3 methods with dispersion agree on the sign, and span 0.68 eV, or 12% of r²SCAN+rVV10's value. RPBE, without dispersion, has the same sign as r²SCAN+rVV10."}], "states": [{"state": "the path's start", "is": "a minimum", "energy_eV": -4.27, "lengths_Å": {"C95–H101": 1.1, "H101–Mo49": 2.65, "C95–Mo49": 2.69}, "bonded_neighbours_Å": {"Mo49": "H100 2.06, 10 Mo at 2.65 to 3.22, C95 2.69", "C95": "H99 1.10, H101 1.10, H100 1.12, N94 1.45, Mo49 2.69", "H101": "C95 1.10"}, "bader_charges_e": {"Mo49": 0.01, "C95": 0.31, "H101": 0.0, "sum over the atoms from the gas": -1.09}, "work_function_eV": 2.94, "dipole_e_Å": 1.17, "other_bonds_since_the_reactants": "Mo49–H100, Mo51–Mo65, Mo51–N76, Mo52–Mo65, Mo52–N94, Mo63–Mo65, Mo64–Mo65 and Mo64–N67 formed, and Mo65–N76 parted"}, {"state": "the saddle", "is": "a saddle", "energy_eV": -3.94, "lengths_Å": {"C95–H101": 1.52, "H101–Mo49": 1.86, "C95–Mo49": 2.3}, "imaginary_wavenumber_per_cm": 979, "bonded_neighbours_Å": {"Mo49": "H101 1.86, H100 2.11, C95 2.30, 10 Mo at 2.69 to 3.23", "C95": "H99 1.09, H100 1.12, N94 1.41, Mo49 2.30", "H101": "Mo49 1.86, Mo53 2.06"}, "bader_charges_e": {"Mo49": 0.19, "C95": 0.2, "H101": -0.22, "sum over the atoms from the gas": -1.35}, "work_function_eV": 2.93, "dipole_e_Å": 1.17, "other_bonds_since_the_reactants": "Mo49–H100, Mo51–Mo65, Mo51–N76, Mo52–Mo65, Mo52–N94, Mo53–H101, Mo63–Mo65, Mo64–Mo65 and 1 more formed, and Mo65–N76 parted"}, {"state": "the path's end", "is": "a minimum", "energy_eV": -5.21, "lengths_Å": {"C95–H101": 2.28, "H101–Mo49": 2.1, "C95–Mo49": 2.3}, "bonded_neighbours_Å": {"Mo49": "H101 2.10, H100 2.16, C95 2.30, 10 Mo at 2.64 to 3.21", "C95": "H99 1.12, H100 1.13, N94 1.44, Mo52 2.29, Mo49 2.30, Mo53 2.64", "H101": "Mo54 1.83, Mo53 1.97, Mo49 2.10"}, "bader_charges_e": {"Mo49": 0.24, "C95": -0.08, "H101": -0.48, "sum over the atoms from the gas": -1.82}, "work_function_eV": 2.95, "dipole_e_Å": 1.16, "other_bonds_since_the_reactants": "Mo49–H100, Mo51–Mo65, Mo51–N76, Mo52–Mo65, Mo52–N94, Mo52–C95, Mo53–C95, Mo53–H101 and 4 more formed"}, {"state": "the settled product", "bonded_neighbours_Å": {"Mo49": "H100 2.13, C95 2.25, 10 Mo at 2.63 to 3.17", "C95": "H99 1.13, H100 1.13, N94 1.45, Mo49 2.25, Mo52 2.32, Mo53 2.49", "H101": "Mo54 1.91, Mo50 2.03, Mo55 2.04"}, "bader_charges_e": {"Mo49": 0.17, "C95": -0.14, "H101": -0.51}, "work_function_eV": 2.95, "dipole_e_Å": 1.16}], "positions_Å": {"the saddle": "Mo49 3.62 5.16 12.64; Mo51 5.39 0.02 12.76; Mo52 4.61 2.60 12.70; Mo53 6.41 5.16 12.54; Mo64 1.79 2.50 12.78; Mo65 3.58 1.13 14.80; C66 1.41 3.20 15.98; N67 1.58 2.14 14.97; C68 0.48 1.21 15.27; H69 0.52 3.80 15.75; H70 2.27 3.87 16.03; H71 1.28 2.76 16.97; H72 0.50 0.90 16.32; H73 0.57 0.27 14.70; H74 -0.50 1.68 15.09; C75 6.91 0.35 15.39; N76 5.61 -0.11 14.90; C77 5.44 -1.44 15.49; H78 7.15 1.35 15.04; H79 7.71 -0.34 15.04; H80 6.97 0.33 16.49; H81 6.29 -2.09 15.21; H82 5.42 -1.39 16.59; H83 4.52 -1.92 15.15; C84 3.09 0.31 17.26; N85 2.84 -0.29 15.96; C86 2.16 -1.55 16.09; H87 3.79 -0.29 17.86; H88 3.55 1.32 17.15; H89 2.17 0.45 17.84; H90 1.16 -1.43 16.55; H91 2.72 -2.24 16.72; H92 2.03 -2.01 15.11; C93 5.49 3.07 16.00; N94 4.47 3.12 14.94; C95 4.06 4.46 14.79; H96 5.13 3.63 16.88; H97 6.43 3.52 15.67; H98 5.68 2.05 16.31; H99 4.34 5.10 15.64; H100 2.97 4.61 14.57; H101 4.92 5.39 13.95", "the settled product": "Mo49 3.58 5.17 12.56; Mo50 2.71 7.69 12.59; Mo51 5.36 0.04 12.79; Mo52 4.63 2.63 12.71; Mo53 6.38 5.12 12.61; Mo54 5.46 7.69 12.58; Mo55 8.15 0.01 12.58; Mo64 1.82 2.54 12.78; Mo65 3.55 1.23 14.82; C66 1.71 3.67 15.77; N67 1.66 2.45 14.95; C68 0.48 1.72 15.44; H69 0.78 4.24 15.64; H70 2.54 4.31 15.48; H71 1.81 3.42 16.83; H72 0.52 1.59 16.53; H73 0.41 0.73 14.98; H74 -0.44 2.29 15.22; C75 6.75 0.53 15.50; N76 5.50 0.00 14.95; C77 5.32 -1.31 15.60; H78 6.96 1.53 15.13; H79 7.60 -0.11 15.23; H80 6.72 0.56 16.60; H81 6.20 -1.95 15.41; H82 5.24 -1.20 16.69; H83 4.43 -1.81 15.23; C84 2.92 0.43 17.29; N85 2.69 -0.12 15.97; C86 1.95 -1.35 16.05; H87 3.60 -0.20 17.88; H88 3.37 1.43 17.24; H89 1.99 0.54 17.85; H90 0.93 -1.19 16.44; H91 2.45 -2.06 16.73; H92 1.87 -1.81 15.06; C93 5.36 3.11 16.23; N94 4.66 3.03 14.95; C95 4.73 4.32 14.30; H96 4.86 3.86 16.86; H97 6.41 3.42 16.11; H98 5.36 2.16 16.76; H99 5.69 4.84 14.63; H100 3.93 5.04 14.66; H101 4.18 8.59 13.68"}, "notes_on_the_results": {"doubts": ["By the path's start, Mo51–Mo65, Mo51–N76, Mo52–Mo65, Mo63–Mo65 and Mo64–Mo65 formed, and Mo65–N76 parted too. The energies include that."]}}, {"sort": "scission of its Mo–NMe₂ bond", "equation": "Mo(NMe₂)₄ → Mo(NMe₂)₃* + NMe₂*", "reacting_bonds": {"where_the_path's_search_began": "with the molecule's Mo brought to a Mo atom bonded to ten Mo, and its N to a Mo atom bonded to ten Mo", "bonds_to_break": ["Mo65–N76"], "pairs_that_the_search_drew_together": ["Mo65–Mo56", "N76–Mo55"]}, "outcome": "One saddle was found on the path.", "doubts": ["Some of these results are doubtful; see the notes after them."], "values": [{"quantity": "barrier, from the bound molecule to the highest saddle", "eV": {"r²SCAN+rVV10": 0.05, "optB88-vdW": 0.03, "rev-vdW-DF2": 0.05, "RPBE": -0.05}, "agreement": "The slab's 3 methods with dispersion span 0.02 eV, about a value near zero. RPBE, without dispersion, has the opposite sign to r²SCAN+rVV10."}, {"quantity": "energy of the highest saddle, from the reactants apart", "eV": {"r²SCAN+rVV10": -4.27, "optB88-vdW": -3.83, "rev-vdW-DF2": -3.85, "RPBE": -0.37}, "agreement": "The slab's 3 methods with dispersion agree on the sign, and span 0.44 eV, or 10% of r²SCAN+rVV10's value. RPBE, without dispersion, has the same sign as r²SCAN+rVV10."}, {"quantity": "reaction energy with all the products on the surface, from the reactants apart", "eV": {"r²SCAN+rVV10": -5.16, "optB88-vdW": -4.69, "rev-vdW-DF2": -4.69, "RPBE": -1.34}, "agreement": "The slab's 3 methods with dispersion agree on the sign, and span 0.47 eV, or 9% of r²SCAN+rVV10's value. RPBE, without dispersion, has the same sign as r²SCAN+rVV10."}], "states": [{"state": "the saddle", "is": "a saddle", "energy_eV": -4.27, "lengths_Å": {"Mo65–N76": 2.77, "Mo65–Mo56": 2.58, "N76–Mo55": 2.11}, "imaginary_wavenumber_per_cm": 51, "bonded_neighbours_Å": {"Mo55": "N76 2.11, 11 Mo at 2.68 to 3.23", "Mo56": "11 Mo at 2.58 to 3.19", "Mo65": "N85 1.98, N67 2.17, N94 2.20, Mo56 2.58, Mo51 2.80, Mo52 2.86, Mo55 3.14, C84 2.66", "N76": "C75 1.46, C77 1.47, Mo55 2.11"}, "bader_charges_e": {"Mo55": 0.38, "Mo56": 0.03, "Mo65": 1.1, "N76": -1.15, "sum over the atoms from the gas": -1.08}, "moments_muB": {"cell": 0.35, "Mo55": 0.0, "Mo56": -0.06, "Mo65": 0.35, "N76": 0.0}, "work_function_eV": 2.95, "dipole_e_Å": 1.16, "other_bonds_since_the_reactants": "Mo51–Mo65, Mo51–N67, Mo52–Mo65, Mo52–N94 and Mo63–H72 formed"}, {"state": "the path's end", "is": "a minimum", "energy_eV": -5.16, "lengths_Å": {"Mo65–N76": 4.25, "Mo65–Mo56": 2.65, "N76–Mo55": 2.26}, "bonded_neighbours_Å": {"Mo55": "N76 2.26, 10 Mo at 2.67 to 3.22", "Mo56": "11 Mo at 2.65 to 3.16", "Mo65": "N85 1.97, N67 2.09, N94 2.10, Mo52 2.61, Mo56 2.65, Mo51 2.83", "N76": "C75 1.47, C77 1.47, Mo59 2.18, Mo55 2.26"}, "bader_charges_e": {"Mo55": 0.27, "Mo56": 0.05, "Mo65": 1.08, "N76": -1.17, "sum over the atoms from the gas": -1.13}, "work_function_eV": 2.85, "dipole_e_Å": 1.22, "other_bonds_since_the_reactants": "Mo51–Mo65, Mo51–N67, Mo52–Mo65, Mo52–N94 and Mo59–N76 formed"}], "notes_on_the_results": {"doubts": ["At the path's start Mo65–N76 parted already. No saddle was located for that, and one may lie higher.", "By the path's start, Mo51–Mo65, Mo52–Mo65, Mo52–N94 and Mo55–Mo65 formed, and Mo65–N94 parted too. The energies include that."]}}], "rates": {"about": "Rates are by transition-state theory, from each named method's energies on r²SCAN+rVV10's structures, with a value for each temperature. The spread is the range of the methods' logarithms. rev-vdW-DF2 and optB88-vdW are close kin, so their agreement shows little. Gases are ideal, with their translation, rigid rotation, symmetry number and spin. Calculated vibrations are r²SCAN+rVV10's harmonic ones, of the whole molecule and of the surface's light atoms that it engages. A small imaginary one counts as real, and any under 50 cm⁻¹ is raised to that. Estimated vibrations come from a rule of ours, which turns a gas's rigid motions into soft vibrations and is fitted to calculated ones, so their prefactors are only typical ones. On 919 calculated states, most of them outside that fit, it misses the free energy's thermal part by 12% on average (about 13-fold in a rate at 280 °C), and by far more with bulky ligands, so it's shifted to match a like calculated state where there is one. Every site is taken to cover 0.2 nm², to match the calculated one, to ignore its neighbours and to trap each molecule that strikes it while it's empty. Desorption follows from that by detailed balance. “At once” marks a constant over kT/h, about 10¹³ s⁻¹, where this theory fails and no spread is given. A reaction's rate is how fast an unreacted site is converted for good, if that were its only reaction. A product can fall back until its by-product leaves, or until a further step uses it up, which is assumed to take a second. Only the time that a site spends unreacted is counted, so a rate can exceed that step's. An H atom that splits off an arriving molecule on a metal is assumed not to return. The rate includes the wait for a molecule, so it can't exceed the collisions, and methods that all reach that limit may still differ on the barrier. Tunnelling, other conformers and a weakly bound molecule's free gliding are left out, so the spread isn't the whole error. These are single steps on an ideal face, and not rates of growth.", "celsius": [150, 250, 350, 450], "gas_pressure_Pa": 10, "log10_collisions_with_a_site_per_second": [4.2, 4.1, 4.1, 4.1], "the_whole_molecule": {"vibrations": "calculated", "entropy_of_adsorption_J_per_mol_K_at_250_C_and_1_bar": -273, "desorption": {"log10_prefactor_per_second_at_250_C": 22.2, "arrhenius_activation_energy_eV_at_250_C": {"r²SCAN+rVV10": 4.29, "rev-vdW-DF2": 3.86, "optB88-vdW": 3.84}, "log10_rate_constant_per_second": {"r²SCAN+rVV10": [-28.9, -19.1, -12.5, -7.8], "rev-vdW-DF2": [-23.8, -15.0, -9.1, -4.8], "optB88-vdW": [-23.6, -14.8, -8.9, -4.6], "spread": [5.3, 4.3, 3.6, 3.2]}}, "log10_share_of_sites_taken_if_it_did_not_react": {"r²SCAN+rVV10": [0.0, 0.0, 0.0, 0.0], "rev-vdW-DF2": [0.0, 0.0, 0.0, 0.0], "optB88-vdW": [0.0, 0.0, 0.0, 0.0], "spread": [0.0, 0.0, 0.0, 0.0]}}, "reactions": [{"equation": "Mo(NMe₂)₄ → C₈H₂₃MoN₄* + H*, by C–H scission", "vibrations": "calculated and estimated", "over_its_transition_state_from_the_bound_molecule": {"log10_prefactor_per_second_at_250_C": 13.0, "arrhenius_activation_energy_eV_at_250_C": {"r²SCAN+rVV10": 0.32, "rev-vdW-DF2": 0.3, "optB88-vdW": 0.4}, "log10_rate_constant_per_second": {"r²SCAN+rVV10": [9.1, 9.9, 10.4, 10.7], "rev-vdW-DF2": [9.4, 10.1, 10.5, 10.9], "optB88-vdW": [8.3, 9.2, 9.8, 10.2], "spread": [1.1, 0.9, 0.7, 0.7]}}, "log10_reverse_rate_constant_per_second": {"r²SCAN+rVV10": [-8.7, -4.7, -2.1, -0.1], "rev-vdW-DF2": [-6.9, -3.3, -0.8, 0.9], "optB88-vdW": [-6.8, -3.2, -0.8, 1.0], "spread": [1.9, 1.5, 1.3, 1.1]}, "log10_chance_that_a_colliding_molecule_reacts_before_it_leaves": {"r²SCAN+rVV10": [0.0, 0.0, 0.0, 0.0], "rev-vdW-DF2": [0.0, 0.0, 0.0, 0.0], "optB88-vdW": [0.0, 0.0, 0.0, 0.0], "spread": [0.0, 0.0, 0.0, 0.0]}, "log10_rate_per_site_per_second_if_it_were_the_only_reaction": {"r²SCAN+rVV10": [4.2, 4.1, 4.1, 4.1], "rev-vdW-DF2": [4.2, 4.1, 4.1, 4.1], "optB88-vdW": [4.2, 4.1, 4.1, 4.1], "spread": [0.0, 0.0, 0.0, 0.0]}}, {"equation": "Mo(NMe₂)₄ → Mo(NMe₂)₃* + NMe₂*", "vibrations": "calculated", "over_its_transition_state_from_the_bound_molecule": {"log10_prefactor_per_second_at_250_C": 13.0, "arrhenius_activation_energy_eV_at_250_C": {"r²SCAN+rVV10": 0.05, "rev-vdW-DF2": 0.05, "optB88-vdW": 0.03}, "log10_rate_constant_per_second": {"r²SCAN+rVV10": [12.4, 12.5, 12.6, 12.6], "rev-vdW-DF2": [12.4, 12.5, 12.6, 12.6], "optB88-vdW": [12.6, 12.6, 12.7, 12.7], "spread": [0.2, 0.1, 0.1, 0.1]}}, "log10_reverse_rate_constant_per_second": {"r²SCAN+rVV10": [1.2, 3.2, 4.6, 5.6], "rev-vdW-DF2": [1.7, 3.7, 5.0, 6.0], "optB88-vdW": [1.6, 3.5, 4.9, 5.9], "spread": [0.5, 0.5, 0.4, 0.4]}, "log10_chance_that_a_colliding_molecule_reacts_before_it_leaves": {"r²SCAN+rVV10": [0.0, 0.0, 0.0, 0.0], "rev-vdW-DF2": [0.0, 0.0, 0.0, 0.0], "optB88-vdW": [0.0, 0.0, 0.0, 0.0], "spread": [0.0, 0.0, 0.0, 0.0]}, "log10_rate_per_site_per_second_if_it_were_the_only_reaction": {"r²SCAN+rVV10": [4.2, 4.1, 4.1, 4.1], "rev-vdW-DF2": [4.2, 4.1, 4.1, 4.1], "optB88-vdW": [4.2, 4.1, 4.1, 4.1], "spread": [0.0, 0.0, 0.0, 0.0]}}]}, "notes_on_the_results": {"doubts": ["The bound molecule has a bond far longer than in the gas (Mo–N, by 21%), so it's only loosely called whole."]}, "run_times": ["placing of the adsorbate's starts, by geometry alone: 7 s on 4 vCPUs (Intel Xeon).", "relaxations with a learned potential, and not DFT, 2 runs (101 atoms): 3 to 58 s each on one shared H100.", "anneals by molecular dynamics, and relaxations with a learned potential, and not DFT, 3 runs (101 atoms): 23 to 41 s each on one shared H100.", "search for poses with the learned potential PET-MAD-S 1.6.0 and D3 (101 atoms): 1,147 s on 16 vCPUs (AMD EPYC).", "r²SCAN+rVV10 relaxation, with the learned potential PET-MAD choosing the steps, 9 runs (64 to 101 atoms): 118 to 654 s each on 16 vCPUs (AMD EPYC, Intel Xeon).", "r²SCAN+rVV10 single point, with a search for lower electronic states, 10 runs (64 to 101 atoms): 643 to 2,015 s each on 16 vCPUs (AMD EPYC, Intel Xeon).", "r²SCAN+rVV10 relaxation of a molecule in the DFT code, with the learned potential PET-MAD choosing the steps (37 atoms): 150 s on 16 vCPUs (AMD EPYC).", "r²SCAN+rVV10 single point of a molecule in the DFT code, with a search for lower electronic states (37 atoms): 86 s on 16 vCPUs (AMD EPYC).", "search for the step's paths with the learned potential PET-MAD and D3(BJ), 2 runs (101 atoms): 1,983 to 5,113 s each on 16 vCPUs (AMD EPYC, Intel Xeon).", "r²SCAN+rVV10 search for saddles and their ends in the DFT code, with the learned potential PET-MAD choosing the steps, 2 runs (101 atoms): 4,198 to 5,706 s each on 16 vCPUs (AMD EPYC, Intel Xeon).", "rev-vdW-DF2 single point of a molecule in the DFT code, with a search for lower electronic states (37 atoms): 50 s on 16 vCPUs (AMD EPYC).", "optB88-vdW single point of a molecule in the DFT code, with a search for lower electronic states (37 atoms): 51 s on 16 vCPUs (AMD EPYC).", "RPBE single point of a molecule in the DFT code, with a search for lower electronic states (37 atoms): 32 s on 16 vCPUs (AMD EPYC).", "rev-vdW-DF2 single point, with a search for lower electronic states, 2 runs (64 to 101 atoms): 342 to 390 s each on 16 vCPUs (AMD EPYC).", "optB88-vdW single point, with a search for lower electronic states, 2 runs (64 to 101 atoms): 237 to 631 s each on 16 vCPUs (AMD EPYC).", "RPBE single point, with a search for lower electronic states, 2 runs (64 to 101 atoms): 231 to 530 s each on 16 vCPUs (AMD EPYC).", "rev-vdW-DF2 single points on 3 structures in the DFT code, with a search for lower electronic states (101 atoms): 790 s on 32 vCPUs (AMD EPYC).", "optB88-vdW single points on 3 structures in the DFT code, with a search for lower electronic states (101 atoms): 620 s on 32 vCPUs (AMD EPYC).", "RPBE single points on 3 structures in the DFT code, with a search for lower electronic states (101 atoms): 757 s on 32 vCPUs (Intel Xeon).", "rev-vdW-DF2 single points on 3 structures in the DFT code, with a search for lower electronic states (101 atoms): 1,337 s on 16 vCPUs (AMD EPYC).", "optB88-vdW single points on 3 structures in the DFT code, with a search for lower electronic states (101 atoms): 1,995 s on 16 vCPUs (Intel Xeon).", "RPBE single points on 3 structures in the DFT code, with a search for lower electronic states (101 atoms): 1,501 s on 16 vCPUs (AMD EPYC).", "r²SCAN+rVV10 force constants by finite differences in the DFT code, 10 runs (37 to 101 atoms): 1,641 to 5,415 s each on 16 vCPUs (AMD EPYC).", "rev-vdW-DF2 single point, with a search for lower electronic states (101 atoms): 229 s on 32 vCPUs (AMD EPYC).", "optB88-vdW single point, with a search for lower electronic states (101 atoms): 205 s on 32 vCPUs (AMD EPYC).", "RPBE single point, with a search for lower electronic states (101 atoms): 177 s on 32 vCPUs (AMD EPYC)."]}